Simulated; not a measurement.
{"case": "Al in place of Ge or Si at the interface of NiSi₀.₅Ge₀.₅(010) on Si₀.₅Ge₀.₅(001)", "method": "The results below are calculated by density functional theory, and not measured. Each follows the name of its functional. The learned potential PET-MAD relaxed 337 starting structures. From its lowest and displacements of the best, r²SCAN in our DFT code (PAW, 500 eV, Gaussian smearing of 0.1 eV) relaxed 24 to 0.02 eV/Å on a shifted 3×3 k-mesh, and gave the listed sites' values on 5×5. The slab has a dipole correction. Its two ends are held, at the distance that PET-MAD's relaxation or else the clean cell gave, unless r²SCAN's stress across it was over 0.3 GPa and so reset that. HSE06, also in our DFT code, ran on the whole cell at r²SCAN's structures. Its value is its difference from r²SCAN on 3×3, added to r²SCAN's. Taking that on 2×2 instead moves the energies and shifts that are given by up to 0.04 eV. For 4 of HSE06's sites our DFT code warned that a state with a gap or unpaired electrons might lie lower, which wasn't pursued. Band edges are the bulk crystal's in the same functional, placed in the cell by the potential at its atoms. For the lower density, only each region's lowest site, and any undistorted rival of a distorted one, were relaxed again by r²SCAN in a wider cell, with spin where they had it and values on 3×3. The meshes leave a change of under about 0.03 eV between the densities unresolved. A site has spin only where a moment is given. Nothing has spin–orbit coupling.", "check_against_measurements": "This method failed its check against measurements: r²SCAN missed 14 segregation and partition energies at silicides and germanides by 0.46 eV (root mean square), against 0.28 eV for guessing zero, though nearly all of those rest on one study each and about half weren't at equilibrium. Its shifts at the lowest site missed 22 measured changes in the effective barrier, mostly at unknown densities of dopant, by 0.26 eV, against 0.29 eV for guessing no change, and had the right sign for only 11 of the 15 that were 0.1 eV or more. No measurement tested the segregation energy from the semiconductor's interior, which site is lowest, the barriers themselves, or any value in HSE06 or at the lower density.", "numerical_checks": "In 24 cases at contacts, r²SCAN single points in VASP came within 0.08 eV of our DFT code's for one segregation energy each and any shift, and a finer k-mesh moved those by up to 0.04 eV. A longer search found no lower site for that energy but for a form of Se in Si that only a dense sheet can take. A slab thinner by a fifth moved four dopants' energies at one contact by up to 0.07 eV from the semiconductor's interior and 0.13 eV from the metal's.", "limits": "This is one ordered interface at 0 K, with one dopant atom in each cell. It has no steps, dislocations, vacancies, clusters or second phases, which can dominate a real sample, and nothing tests whether so much of the dopant would dissolve.", "interface": "Calculated figures here are r²SCAN's, unless another method is named. NiSi₀.₅Ge₀.₅ (MnP type, with a = 5.21, b = 3.38 and c = 5.72 Å before straining) is laid with its (010) face on Si₀.₅Ge₀.₅(001), and its [1 0 0] direction along the semiconductor's [1 0 0]. The semiconductor has r²SCAN's own lattice, and the contact is strained to fit it, by +6.4% along that direction and −3.0% across it. This orientation was picked because it fits a small cell, and needn't be the one in which a real film grows. The SiGe is an ordered stand-in for the random alloy, in which every atom has two Si and two Ge neighbours. The contact's Si and Ge are ordered too. The Si₀.₅Ge₀.₅ ends in a plane of 2 Ge and 2 Si. The next plane has 2 Si, and the one over it 4 Ni, 2 Si and 2 Ge. At the interface, 2 Si lie off the contact's own sites, and are counted with it. The bonds from the semiconductor to the contact, up to 1.2 times the sum of the covalent radii, are 4 Si–Ni of 2.39 to 2.43 Å, 2 Ge–Si of 2.46 Å, 2 Ge–Ni of 2.46 Å and 2 Si–Si of 2.36 to 2.37 Å. The slab has 29 Å of the semiconductor under 16 Å of the contact. The contact's far face is held on the strained crystal's sites, and is bare. Hydrogen closes every bond of the semiconductor's far face. The learned potential PET-MAD searched over where each crystal ends and how the two lie, with single atoms of Ni and Si added or removed, and r²SCAN relaxed 10 of its lowest structures. The lowest of those was taken. Short anneals with that potential then found no lower arrangement of the same atoms. The search may have missed a lower structure, and kept only abrupt ones, so any mixing or further reaction of the two crystals is left out. The structure wasn't compared with a measured one.", "definitions": "The segregation energy is that of the cell with Al on the lowest site found at the interface, less that with it on the lowest found in one side's interior, both in place of Ge or Si. It is negative where the dopant prefers the interface, which reaches from about 3.8 Å under the boundary to 4.1 Å over it. The boundary is the height at which Si₀.₅Ge₀.₅, below, meets NiSi₀.₅Ge₀.₅. The energies in sites count from that lowest site at the interface. Every cell is neutral and has one dopant, so in an interior too the dopants form a sheet. Its carriers can pass to the other side, 1 to 2 nm away, so that reference isn't a bulk crystal's at a set Fermi level. The shift is the doped cell's barrier for electrons less the clean cell's, from the electrostatic potential at the deep atoms of each side, so that it includes any band bending in the first 1 to 2 nm. The barrier for holes changes by as much the other way. A barrier lies between the Fermi level and a band edge of bulk Si₀.₅Ge₀.₅, and is negative where the Fermi level is in that band. Al was also tried in place of Ni or as an interstitial, with DFT only where the potential put that near the lowest. Sites that replace different atoms are compared at the chemical potentials that the crystals Si, Ge and Ni₂SiGe set.", "warnings": ["Some of these results are doubtful; see the notes after them."], "dopant_density_in_1e14_per_cm2": 1.62, "segregation_energy_eV": {"from the interior of Si₀.₅Ge₀.₅": {"r2SCAN": -1.36, "HSE06": -1.54}, "from the interior of NiSi₀.₅Ge₀.₅": {"r2SCAN": -0.01, "HSE06": 0.0}}, "electron_barrier_shift_eV": {"r2SCAN": 0.02, "HSE06": 0.03}, "lowest_site_at_the_interface": {"relaxed_in": "r2SCAN", "place": "the third atomic layer of NiSi₀.₅Ge₀.₅", "sort": "in place of Ge", "height_over_the_boundary_A": 3.2, "neighbours": "6 Ni at 2.37 to 2.60 Å and 1 Ge at 2.78 Å", "replaces_atom": 101}, "partition_energy_eV": {"inside NiSi₀.₅Ge₀.₅ less inside Si₀.₅Ge₀.₅": {"r2SCAN": -1.35, "HSE06": -1.54}}, "barriers_eV": {"r2SCAN": {"clean": {"for electrons": 0.54, "for holes": 0.06}, "doped": {"for electrons": 0.56, "for holes": 0.04}}, "HSE06": {"clean": {"for electrons": 0.73, "for holes": 0.19}, "doped": {"for electrons": 0.76, "for holes": 0.16}}}, "at_a_lower_density_in_r2SCAN": {"dopant_density_in_1e14_per_cm2": 0.81, "segregation_energy_eV": {"from the interior of Si₀.₅Ge₀.₅": -1.28, "from the interior of NiSi₀.₅Ge₀.₅": 0.0}, "electron_barrier_shift_eV": 0.01, "neighbours_at_the_interface": "6 Ni at 2.37 to 2.60 Å and 1 Ge at 2.76 Å"}, "sites": [{"relaxed_in": "r2SCAN", "place": "the interior of Si₀.₅Ge₀.₅", "sort": "in place of Ge", "height_over_the_boundary_A": -15.7, "neighbours": "2 Si at 2.42 Å and 2 Ge at 2.44 Å", "replaces_atom": 46, "counts_as_the_interface": false, "energy_eV": {"r2SCAN": 1.39}, "raises_the_upper_ends_levels_against_the_lowers_by_eV": {"r2SCAN": -0.21}}, {"relaxed_in": "r2SCAN", "place": "the interior of Si₀.₅Ge₀.₅", "sort": "in place of Si", "height_over_the_boundary_A": -15.7, "neighbours": "2 Si at 2.42 to 2.43 Å and 2 Ge at 2.43 to 2.44 Å", "replaces_atom": 44, "counts_as_the_interface": false, "energy_eV": {"r2SCAN": 1.36, "HSE06": 1.54}, "raises_the_upper_ends_levels_against_the_lowers_by_eV": {"r2SCAN": -0.2}}, {"relaxed_in": "r2SCAN", "place": "the seventh atomic layer of Si₀.₅Ge₀.₅", "sort": "in place of Si", "height_over_the_boundary_A": -8.7, "neighbours": "2 Si at 2.42 Å and 2 Ge at 2.43 to 2.44 Å", "replaces_atom": 55, "counts_as_the_interface": false, "energy_eV": {"r2SCAN": 1.34}, "raises_the_upper_ends_levels_against_the_lowers_by_eV": {"r2SCAN": -0.13}}, {"relaxed_in": "r2SCAN", "place": "the third atomic layer of Si₀.₅Ge₀.₅", "sort": "in place of Ge", "height_over_the_boundary_A": -3.1, "neighbours": "2 Si at 2.41 to 2.44 Å and 2 Ge at 2.46 Å", "replaces_atom": 81, "counts_as_the_interface": true, "energy_eV": {"r2SCAN": 1.14, "HSE06": 1.22}, "electron_barrier_shift_eV": {"r2SCAN": 0.14, "HSE06": 0.26}}, {"relaxed_in": "r2SCAN", "place": "the first atomic layer of Si₀.₅Ge₀.₅", "sort": "in place of Ge", "height_over_the_boundary_A": -0.2, "neighbours": "1 Ni at 2.45 Å, 1 Ge at 2.49 Å and 2 Si at 2.50 to 2.55 Å", "replaces_atom": 83, "counts_as_the_interface": true, "energy_eV": {"r2SCAN": 0.55}, "electron_barrier_shift_eV": {"r2SCAN": 0.09}}, {"relaxed_in": "r2SCAN", "place": "the second atomic layer of NiSi₀.₅Ge₀.₅", "sort": "in place of Si", "height_over_the_boundary_A": 1.8, "neighbours": "4 Ni at 2.33 to 2.49 Å and 2 Si at 2.46 to 2.59 Å", "replaces_atom": 100, "counts_as_the_interface": true, "energy_eV": {"r2SCAN": 0.36}, "electron_barrier_shift_eV": {"r2SCAN": 0.0}}, {"relaxed_in": "r2SCAN", "place": "the second atomic layer of NiSi₀.₅Ge₀.₅", "sort": "in place of Ge", "height_over_the_boundary_A": 1.8, "neighbours": "4 Ni at 2.28 to 2.42 Å and 1 Si at 2.37 Å", "replaces_atom": 103, "counts_as_the_interface": true, "energy_eV": {"r2SCAN": 0.46}, "electron_barrier_shift_eV": {"r2SCAN": 0.01}}, {"relaxed_in": "r2SCAN", "place": "the third atomic layer of NiSi₀.₅Ge₀.₅", "sort": "in place of Ge", "height_over_the_boundary_A": 3.2, "neighbours": "6 Ni at 2.37 to 2.60 Å and 1 Ge at 2.78 Å", "replaces_atom": 101, "counts_as_the_interface": true, "energy_eV": {"r2SCAN": 0.0, "HSE06": 0.0}, "electron_barrier_shift_eV": {"r2SCAN": 0.02, "HSE06": 0.03}}, {"relaxed_in": "r2SCAN", "place": "the third atomic layer of NiSi₀.₅Ge₀.₅", "sort": "in place of Si", "height_over_the_boundary_A": 3.3, "neighbours": "6 Ni at 2.40 to 2.56 Å and 1 Si at 2.59 Å", "replaces_atom": 102, "counts_as_the_interface": true, "energy_eV": {"r2SCAN": 0.27}, "electron_barrier_shift_eV": {"r2SCAN": 0.02}}, {"relaxed_in": "r2SCAN", "place": "the interior of NiSi₀.₅Ge₀.₅", "sort": "in place of Ge", "height_over_the_boundary_A": 8.2, "neighbours": "6 Ni at 2.40 to 2.53 Å and 2 Ge at 2.77 to 2.79 Å", "replaces_atom": 138, "counts_as_the_interface": false, "energy_eV": {"r2SCAN": 0.01, "HSE06": 0.0}}, {"relaxed_in": "r2SCAN", "place": "the interior of NiSi₀.₅Ge₀.₅", "sort": "in place of Ge", "height_over_the_boundary_A": 9.9, "neighbours": "6 Ni at 2.39 to 2.53 Å and 2 Ge at 2.78 to 2.80 Å", "replaces_atom": 136, "counts_as_the_interface": false, "energy_eV": {"r2SCAN": 0.08}}], "change_in_an_electrons_potential_energy": {"about": "In r²SCAN, with the dopant on that lowest site: the median over the other atoms in slices of 4 Å, against the deep atoms of Si₀.₅Ge₀.₅.", "height_over_the_boundary_A": [-29, -25, -22, -19, -14, -10, -6, -2, 2, 6, 10, 14, 16], "eV": [0.0, 0.0, 0.0, 0.0, 0.0, 0.0, 0.0, 0.01, 0.0, 0.0, -0.02, -0.02, -0.02]}, "structures": {"about": "Cartesian positions in Å, both relaxed in r²SCAN. The doped one has the lowest site at the interface, and began from PET-MAD's relaxed structure. Atoms count from 1.", "cell": [[5.5488, 5.5488, 0.0], [-5.5488, 5.5488, 0.0], [0.0, 0.0, 60.2938]], "boundary_z": 37.36, "held_atoms": [1, 2, 3, 5, 17, 18, 19, 21, 33, 34, 35, 36, 37, 38, 39, 40, 147, 148, 149, 150, 151, 152, 153, 154, 171, 172, 173, 174, 175, 176, 177, 178], "clean": ["Si -1.590 3.885 7.855", "Ge 1.138 6.714 7.809", "Si -0.009 8.303 9.163", "Si -1.347 6.919 10.535", "Ge -2.717 5.565 9.111", "Ge -4.166 4.169 10.511", "Si -0.037 11.057 11.913", "Si -1.368 9.674 13.301", "Ge -2.756 8.297 11.906", "Ge 1.344 1.359 13.294", "Si -0.036 2.744 14.689", "Si 4.181 6.907 16.076", "Ge 2.797 5.523 14.682", "Ge 1.349 4.136 16.073", "Si -0.036 5.521 17.464", "Ge -2.752 2.748 17.463", "Si -1.590 9.435 7.854", "Ge 1.139 1.164 7.810", "Si -0.009 2.753 9.164", "Si -1.348 1.370 10.536", "Ge 2.831 5.565 9.110", "Ge 1.383 4.169 10.510", "Si -0.037 5.508 11.912", "Si -1.368 4.126 13.301", "Ge 2.793 8.297 11.907", "Ge 1.344 6.908 13.294", "Si -0.036 8.292 14.689", "Si -1.368 6.907 16.076", "Ge -2.752 5.523 14.682", "Ge 1.349 9.684 16.073", "Si 5.512 5.521 17.464", "Ge -2.752 8.297 17.463", "H -2.657 2.882 7.624", "H -1.137 4.275 6.495", "H 0.102 5.608 7.579", "H 1.543 7.179 6.412", "H -2.655 8.431 7.624", "H -1.137 9.824 6.493", "H -5.445 5.607 7.578", "H 1.546 1.631 6.413", "Si -1.367 4.136 18.853", "Ge 1.347 6.911 18.852", "Si -0.037 8.299 20.242", "Si -1.368 6.912 21.629", "Ge -2.753 5.524 20.241", "Ge 1.348 9.687 21.631", "Si 5.511 5.527 23.019", "Si -1.368 9.689 24.408", "Ge -2.752 8.299 23.020", "Ge 1.347 1.365 24.409", "Si -0.036 2.755 25.797", "Si -1.370 1.367 27.179", "Ge 2.793 5.524 25.797", "Ge 1.348 4.139 27.194", "Si -0.043 5.535 28.571", "Ge -2.749 2.747 28.579", "Si -1.367 9.684 18.853", "Ge 1.347 1.362 18.852", "Si -0.037 2.750 20.242", "Si -1.368 1.363 21.629", "Ge 2.796 5.524 20.241", "Ge 1.348 4.138 21.631", "Si -0.038 5.527 23.019", "Si -1.368 4.140 24.408", "Ge -2.752 2.750 23.020", "Ge 1.347 6.914 24.409", "Si -0.036 8.304 25.797", "Si -1.370 6.916 27.179", "Ge -2.756 5.525 25.797", "Ge 1.348 9.688 27.194", "Si 5.505 5.535 28.571", "Ge -2.749 8.296 28.579", "Si -1.367 4.146 29.961", "Ge 1.342 6.914 29.967", "Si -0.027 8.324 31.353", "Si -1.376 6.922 32.689", "Ge -2.772 5.510 31.353", "Ge 1.355 9.680 32.797", "Si 5.473 5.579 34.106", "Si -1.346 9.719 35.506", "Ge -2.712 8.254 34.162", "Ge 1.330 1.344 35.553", "Ge 2.514 5.207 36.939", "Si -1.367 9.695 29.961", "Ge 1.342 1.365 29.967", "Si -0.027 2.775 31.354", "Si -1.376 1.373 32.690", "Ge 2.777 5.510 31.353", "Ge 1.355 4.131 32.797", "Si -0.076 5.579 34.106", "Si -1.345 4.170 35.506", "Ge -2.712 2.705 34.162", "Ge 1.329 6.893 35.553", "Si 0.126 8.510 36.950", "Ge -3.035 5.207 36.939", "Ni 1.538 3.788 38.689", "Ni -1.284 6.700 40.695", "Ni 1.530 6.017 40.665", "Ni -1.062 8.659 39.070", "Si -2.990 7.413 39.230", "Ge 3.211 4.427 40.534", "Si 0.555 8.156 40.624", "Ge -0.123 5.308 39.091", "Ni 1.555 3.832 42.319", "Ni -1.299 6.717 43.904", "Ni 1.560 6.010 43.958", "Ni -1.167 8.699 42.245", "Si -2.988 7.287 42.316", "Ge 3.292 4.428 43.939", "Si 0.515 8.112 43.940", "Ge -0.180 5.383 42.304", "Ni 1.538 9.337 38.689", "Ni 4.265 6.700 40.695", "Ni -4.019 6.016 40.665", "Ni -1.062 3.110 39.070", "Si 2.559 7.413 39.230", "Ge -2.337 4.427 40.534", "Si 0.555 2.607 40.624", "Ge -0.123 10.857 39.092", "Ni 1.555 9.380 42.319", "Ni 4.250 6.717 43.904", "Ni -3.989 6.010 43.958", "Ni -1.167 3.150 42.245", "Si 2.561 7.287 42.317", "Ge -2.257 4.428 43.939", "Si 0.515 2.564 43.940", "Ge 5.369 5.383 42.304", "Si 0.126 2.961 36.950", "Si -1.284 6.764 37.699", "Si 4.265 6.764 37.699", "Ni 1.523 3.834 45.580", "Ni -1.302 6.710 47.252", "Ni 1.559 6.010 47.202", "Ni -1.153 8.676 45.592", "Si -2.967 7.288 45.583", "Ge 3.282 4.439 47.228", "Si 0.526 8.109 47.226", "Ge -0.205 5.415 45.582", "Ni 1.542 3.829 48.861", "Ni -1.299 6.710 50.478", "Ni 1.558 6.006 50.496", "Ni -1.157 8.685 48.873", "Si -2.993 7.278 48.860", "Ge 3.280 4.440 50.534", "Si 0.532 8.105 50.523", "Ge -0.179 5.393 48.862", "Ni 1.543 3.827 52.151", "Ni -1.289 6.707 53.794", "Ni 1.575 6.005 53.794", "Ni -1.142 8.674 52.151", "Si -2.969 7.275 52.151", "Ge 3.293 4.431 53.794", "Si 0.537 8.106 53.794", "Ge -0.176 5.402 52.151", "Ni 1.523 9.382 45.580", "Ni 4.247 6.710 47.252", "Ni -3.990 6.010 47.202", "Ni -1.153 3.127 45.592", "Si 2.582 7.288 45.583", "Ge -2.267 4.439 47.228", "Si 0.526 2.560 47.226", "Ge 5.344 5.415 45.582", "Ni 1.542 9.377 48.861", "Ni 4.250 6.710 50.478", "Ni -3.991 6.006 50.496", "Ni -1.157 3.136 48.873", "Si 2.555 7.278 48.860", "Ge -2.269 4.440 50.534", "Si 0.532 2.556 50.523", "Ge 5.370 5.393 48.862", "Ni 1.543 9.376 52.151", "Ni 4.260 6.707 53.794", "Ni -3.974 6.005 53.794", "Ni -1.142 3.126 52.151", "Si 2.580 7.275 52.151", "Ge -2.255 4.431 53.794", "Si 0.537 2.557 53.794", "Ge 5.373 5.402 52.151"], "doped": ["Si -1.590 3.885 7.852", "Ge 1.138 6.714 7.807", "Si -0.009 8.303 9.161", "Si -1.346 6.917 10.532", "Ge -2.717 5.565 9.108", "Ge -4.165 4.168 10.508", "Si -0.037 11.054 11.910", "Si -1.368 9.670 13.298", "Ge -2.756 8.294 11.903", "Ge 1.344 1.356 13.291", "Si -0.036 2.739 14.686", "Si 4.181 6.902 16.073", "Ge 2.797 5.518 14.679", "Ge 1.349 4.130 16.070", "Si -0.036 5.516 17.461", "Ge -2.752 2.743 17.460", "Si -1.590 9.435 7.851", "Ge 1.139 1.164 7.807", "Si -0.009 2.753 9.161", "Si -1.347 1.368 10.532", "Ge 2.831 5.565 9.107", "Ge 1.383 4.168 10.507", "Si -0.037 5.505 11.909", "Si -1.368 4.122 13.297", "Ge 2.793 8.294 11.903", "Ge 1.344 6.904 13.291", "Si -0.036 8.288 14.686", "Si -1.368 6.902 16.073", "Ge -2.752 5.518 14.679", "Ge 1.349 9.679 16.070", "Si 5.513 5.515 17.461", "Ge -2.752 8.291 17.460", "H -2.657 2.882 7.621", "H -1.137 4.275 6.493", "H 0.102 5.608 7.576", "H 1.543 7.179 6.409", "H -2.655 8.431 7.621", "H -1.137 9.824 6.491", "H -5.445 5.607 7.575", "H 1.546 1.631 6.411", "Si -1.368 4.129 18.850", "Ge 1.347 6.905 18.849", "Si -0.036 8.292 20.239", "Si -1.369 6.905 21.627", "Ge -2.753 5.517 20.238", "Ge 1.348 9.679 21.628", "Si 5.510 5.519 23.016", "Si -1.369 9.680 24.406", "Ge -2.753 8.291 23.017", "Ge 1.346 1.356 24.406", "Si -0.037 2.746 25.796", "Si -1.371 1.357 27.179", "Ge 2.792 5.515 25.796", "Ge 1.347 4.129 27.193", "Si -0.046 5.525 28.570", "Ge -2.751 2.736 28.579", "Si -1.367 9.678 18.850", "Ge 1.348 1.356 18.849", "Si -0.036 2.743 20.239", "Si -1.368 1.356 21.626", "Ge 2.796 5.517 20.237", "Ge 1.348 4.130 21.628", "Si -0.038 5.518 23.016", "Si -1.368 4.131 24.405", "Ge -2.752 2.742 23.017", "Ge 1.347 6.905 24.406", "Si -0.037 8.294 25.795", "Si -1.371 6.905 27.175", "Ge -2.757 5.514 25.794", "Ge 1.348 9.677 27.191", "Si 5.505 5.523 28.570", "Ge -2.750 8.283 28.576", "Si -1.368 4.134 29.961", "Ge 1.339 6.902 29.967", "Si -0.030 8.311 31.355", "Si -1.374 6.907 32.695", "Ge -2.771 5.496 31.358", "Ge 1.352 9.665 32.800", "Si 5.467 5.568 34.107", "Si -1.341 9.702 35.512", "Ge -2.713 8.238 34.170", "Ge 1.320 1.331 35.560", "Ge 2.535 5.198 36.972", "Si -1.368 9.680 29.958", "Ge 1.344 1.350 29.966", "Si -0.026 2.759 31.349", "Si -1.377 1.356 32.681", "Ge 2.775 5.494 31.348", "Ge 1.358 4.111 32.793", "Si -0.072 5.554 34.105", "Si -1.348 4.141 35.494", "Ge -2.715 2.681 34.154", "Ge 1.345 6.855 35.551", "Si 0.147 8.481 36.925", "Ge -3.035 5.179 36.923", "Ni 1.486 3.814 38.693", "Ni -1.294 6.741 40.707", "Ni 1.490 5.985 40.679", "Ni -0.980 8.635 39.027", "Si -2.963 7.498 39.247", "Al 3.230 4.378 40.544", "Si 0.558 8.163 40.637", "Ge -0.163 5.327 39.092", "Ni 1.520 3.859 42.360", "Ni -1.309 6.712 43.930", "Ni 1.565 6.011 43.951", "Ni -1.103 8.685 42.317", "Si -2.974 7.350 42.322", "Ge 3.298 4.438 43.920", "Si 0.532 8.097 43.965", "Ge -0.211 5.396 42.309", "Ni 1.586 9.298 38.675", "Ni 4.305 6.707 40.673", "Ni -3.993 6.070 40.690", "Ni -1.099 3.120 39.076", "Si 2.558 7.347 39.256", "Ge -2.361 4.438 40.537", "Si 0.569 2.672 40.623", "Ge -0.089 10.817 39.137", "Ni 1.568 9.367 42.331", "Ni 4.248 6.716 43.910", "Ni -3.997 6.016 43.919", "Ni -1.182 3.155 42.241", "Si 2.581 7.253 42.285", "Ge -2.259 4.429 43.943", "Si 0.494 2.557 43.943", "Ge 5.357 5.368 42.274", "Si 0.114 2.951 36.956", "Si -1.321 6.762 37.673", "Si 4.298 6.740 37.750", "Ni 1.524 3.832 45.557", "Ni -1.307 6.712 47.244", "Ni 1.559 6.011 47.206", "Ni -1.163 8.681 45.583", "Si -2.983 7.279 45.576", "Ge 3.278 4.439 47.219", "Si 0.521 8.111 47.222", "Ge -0.202 5.410 45.585", "Ni 1.542 3.832 48.865", "Ni -1.298 6.710 50.480", "Ni 1.559 6.007 50.495", "Ni -1.158 8.686 48.867", "Si -2.991 7.283 48.862", "Ge 3.282 4.439 50.533", "Si 0.530 8.105 50.523", "Ge -0.182 5.397 48.859", "Ni 1.543 3.827 52.151", "Ni -1.289 6.707 53.794", "Ni 1.575 6.005 53.794", "Ni -1.142 8.674 52.151", "Si -2.969 7.275 52.151", "Ge 3.293 4.431 53.794", "Si 0.537 8.106 53.794", "Ge -0.176 5.402 52.151", "Ni 1.526 9.387 45.582", "Ni 4.250 6.711 47.250", "Ni -3.992 6.011 47.217", "Ni -1.158 3.129 45.601", "Si 2.580 7.285 45.584", "Ge -2.270 4.442 47.230", "Si 0.531 2.565 47.221", "Ge 5.354 5.421 45.578", "Ni 1.540 9.377 48.862", "Ni 4.250 6.710 50.479", "Ni -3.990 6.007 50.493", "Ni -1.156 3.137 48.869", "Si 2.558 7.279 48.860", "Ge -2.267 4.439 50.532", "Si 0.530 2.558 50.523", "Ge 5.365 5.393 48.862", "Ni 1.543 9.376 52.151", "Ni 4.260 6.707 53.794", "Ni -3.974 6.005 53.794", "Ni -1.142 3.126 52.151", "Si 2.580 7.275 52.151", "Ge -2.255 4.431 53.794", "Si 0.537 2.557 53.794", "Ge 5.373 5.402 52.151"]}, "notes_on_the_results": {"warnings": ["In r²SCAN the Fermi level of the doped cell lies at or past a band edge of Si₀.₅Ge₀.₅. Carriers then limit the shift, which depends on the method's gap and the slab's thickness."]}, "run_times": ["r²SCAN relaxation in our DFT code, 26 runs (178 atoms): 384 to 972 s each on 16 vCPUs (AMD EPYC).", "search of the dopant's sites with the learned potential PET-MAD (178 atoms): 920 s on 16 vCPUs (AMD EPYC).", "r²SCAN single point in our DFT code, 25 runs (2 to 178 atoms): 5 to 666 s each on 16 vCPUs (AMD EPYC).", "r²SCAN single point in our DFT code, 8 runs (178 to 356 atoms): 241 to 814 s each on 32 vCPUs (AMD EPYC).", "HSE06 single point in our DFT code, 5 runs (178 atoms): 567 to 1,517 s each on 60 vCPUs (AMD EPYC, Intel Xeon).", "HSE06 single point in our DFT code, 2 runs (2 atoms): 6 to 7 s each on 16 vCPUs (AMD EPYC).", "HSE06 single point in our DFT code, 5 runs (178 atoms): 235 to 322 s each on 32 vCPUs (AMD EPYC).", "r²SCAN relaxation in our DFT code, 6 runs (356 atoms): 300 to 590 s each on 32 vCPUs (AMD EPYC).", "r²SCAN band edges of a bulk crystal in our DFT code, 2 runs (4 atoms): 8 to 9 s each on 16 vCPUs (AMD EPYC).", "HSE06 band edges of a bulk crystal in our DFT code (4 atoms): 20 s on 16 vCPUs (AMD EPYC)."]}